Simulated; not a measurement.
{"formula": "Dy4GaSbS9", "space_group": "Aea2", "property": "relaxed structure and ground state", "method": {"name": "B3LYP", "program": "our DFT code", "in_general": "The crystal is relaxed with density functional theory in our DFT code, a plane-wave PAW code, using B3LYP, a hybrid functional that was fitted to molecules, with a fifth of exact exchange, with spin. DFT starts from a learned potential's guess (PET-MAD or PET-OMat) where that lies near the starting structure, and from the starting structure too where the guess goes far. A few collinear magnetic orders are tried wherever a moment survives, and the relaxation keeps the starting symmetry unless such an order lowers it. All this is at 0 K, for perfectly ordered crystals, without zero-point energy, spin–orbit coupling, a Hubbard U or long-range dispersion forces. Here r²SCAN relaxes each crystal first and searches its magnetic orders. B3LYP then relaxes it again on a coarser k-mesh, and its energy is corrected to the usual mesh by the change that r²SCAN shows between the two. In HSE06, where we tested it, that leaves an error of about 2 meV per atom in an insulator, and up to 20 in a metal. Where both functionals give a crystal no moments and a gap of over 0.15 eV, and r²SCAN shows that the coarser mesh displaces its structure, that is corrected in the same way.", "caveats": ["Holding 4f in the core can leave false steps in formation energy against La and Lu, which keep it in the valence. We haven't measured them in B3LYP. A frozen 4f shell overstates the lanthanides' contraction. In our r²SCAN tests against measured cells, insulators' volumes were typically 2% too large with Pr or Nd and 1 to 2% too small with Dy to Tm, against 0.5% too large with Y, La or Lu.", "Our PAW files hold the 4f electrons of Dy in the core, as those of a trivalent ion, so its 4f moments and levels are left out unless a method treats that shell by name."]}, "notes": ["Dy is calculated as trivalent, with its 4f electrons held in the core, so their moment and levels are left out. Its PAW file is pslibrary's, regenerated by Quantum ESPRESSO 7.5's atomic code with an added f projector that was set by agreement with VASP.", "Holding 4f in the core can leave false steps in formation energy against La and Lu, which keep it in the valence. We haven't measured them in B3LYP. A frozen 4f shell overstates the lanthanides' contraction. In our r²SCAN tests against measured cells, insulators' volumes were typically 2% too large with Pr or Nd and 1 to 2% too small with Dy to Tm, against 0.5% too large with Y, La or Lu."], "structure": {"cell": {"a": 13.657, "b": 14.158, "c": 14.427}, "sites": [["Dy", "8b", 0.096, 0.1684, 0], ["Dy", "8b", 0.1047, 0.1091, 0.4598], ["Dy", "8b", 0.1963, 0.1626, 0.7229], ["Dy", "8b", 0.1937, 0.3882, 0.4946], ["Ga", "8b", 0.0865, 0.3928, 0.2268], ["Sb", "8b", 0.118, 0.4232, 0.7694], ["S", "4a", 0, 0, 0.0064], ["S", "4a", 0, 0, 0.6346], ["S", "8b", 0.0228, 0.1888, 0.816], ["S", "8b", 0.0724, 0.2565, 0.5737], ["S", "8b", 0.0849, 0.0933, 0.2659], ["S", "8b", 0.0995, 0.4109, 0.9388], ["S", "8b", 0.1852, 0.2984, 0.1339], ["S", "8b", 0.1957, 0.4802, 0.3161], ["S", "8b", 0.245, 0.2291, 0.3923], ["S", "8b", 0.2436, 0.0574, 0.0724]], "relaxed_in": "B3LYP", "starting_structure": "a measured one from the Crystallography Open Database", "before_relaxation": {"space_group": "Aea2", "cell": {"a": 13.476, "b": 13.81, "c": 14.011}, "sites": [["Dy", "8b", 0.1007, 0.1714, 0], ["Dy", "8b", 0.1037, 0.1111, 0.448], ["Dy", "8b", 0.183, 0.1655, 0.717], ["Dy", "8b", 0.1869, 0.3905, 0.4901], ["Ga", "8b", 0.0917, 0.3945, 0.2268], ["Sb", "8b", 0.113, 0.4199, 0.7597], ["S", "4a", 0, 0, 0.0085], ["S", "4a", 0, 0, 0.6344], ["S", "8b", 0.0104, 0.1956, 0.8212], ["S", "8b", 0.0681, 0.2534, 0.5738], ["S", "8b", 0.0818, 0.0944, 0.2499], ["S", "8b", 0.0991, 0.4103, 0.9335], ["S", "8b", 0.1902, 0.301, 0.1311], ["S", "8b", 0.1966, 0.4888, 0.3156], ["S", "8b", 0.2453, 0.2338, 0.3845], ["S", "8b", 0.2485, 0.0574, 0.0693]]}}, "values": {"volume_Å3_per_atom": 23.25, "density_g_per_cm3": 5.38, "band_gap_eV": 3.55, "least_direct_gap_eV": 3.59, "magnetic_order_without_4f_moments": "none"}, "measured": ["Measured at an unlisted temperature: a = 13.476 Å, b = 13.810 Å and c = 14.011 Å (Chen et al., Journal of the American Chemical Society, 2011; COD 4105843). The relaxed volume is 7.0% larger. In the measured cell, the relaxed fractional coordinates put every atom within 0.24 Å of its measured place."], "notes_on_the_results": {"notes": ["Relaxed Dy₄GaSbS₉: space group Aea2, 60 atoms in the primitive cell, 23.25 Å³ per atom, 5.38 g/cm³", "Neighbours: Dy1 has 7 S (6 at 2.72 to 2.93 and 1 at 3.55 Å) [2 more S at 3.98 to 4.00 Å]. Dy2 has 7 S (6 at 2.69 to 2.82 and 1 at 3.28 Å) [2 more S at 3.88 to 3.94 Å]. Dy3 has 8 S (7 at 2.74 to 3.21 and 1 at 3.76 Å). Dy4 has 7 S at 2.73 to 3.09 Å. Ga has 4 S at 2.28 to 2.34 Å [GaS₄ tetrahedron, angles 105 to 114°]. Sb has 4 S at 2.45 to 2.78 Å [SbS₄, all to one side, with angles of 83 to 162°]. S1 has 4 Dy (2 at 2.72 and 2 at 3.09 Å, the nearest two 176° apart). S2 has 2 Ga at 2.34 Å (111° apart) and 4 Dy (2 at 3.28 and 2 at 3.76 Å). S3 has 1 Ga at 2.28 Å and 2 Dy at 2.75 and 2.85 Å. S4 has 4 Dy at 2.69 to 3.04 Å. S5 has 2 Sb at 2.45 and 2.78 Å and 2 Dy at 2.82 and 3.21 Å. S6 has 1 Sb at 2.46 Å and 4 Dy (2 at 2.82, 1 at 2.95 and 1 at 3.55 Å). S7 has 1 Ga at 2.32 Å and 3 Dy (1 at 2.82, 1 at 2.90 and 1 at 2.93 Å). S8 has 1 Ga at 2.33 Å, 1 Sb at 2.75 Å and 2 Dy at 2.89 and 2.91 Å. S9 and S10 have 4 Dy at 2.73 to 2.80 Å. The shortest Dy–Sb distance is 3.81 Å, Ga–Ga 3.85 Å, Sb–Sb 3.89 Å and Dy–Ga 3.94 Å.", "Elemental Sb couldn't be calculated in B3LYP, so there is no formation energy.", "Magnetism: no moments. Dy's 4f moment is left out, since its 4f electrons are held in the core.", "r²SCAN had relaxed the crystal to 21.94 Å³ per atom.", "Band gap (B3LYP): 3.55 eV, indirect, from a point near k = (0.35, 0.02, 0) to the zone-boundary point k = (0, 0, 1). The least direct gap is 3.59 eV, at the zone-boundary point k = (0, 0, 1). On this structure r²SCAN's gap is 2.62 eV, and its least direct gap is 2.63 eV. Here k is in the reciprocal axes of the conventional cell."]}, "run_times": {"this_calculation": ["The learned potential PET-OMat, first guess at the structure, which DFT may not use (60 atoms): 9 s on 4 vCPUs (Intel Xeon).", "Our DFT code, r²SCAN single point, 3 runs (60 atoms): from 29 s (8 k-points, spin-polarised) to 44 s (32 k-points) on 16 vCPUs (AMD EPYC), summing to 1.7 min.", "Our DFT code, r²SCAN single point (60 atoms, 4 k-points): 30 s on 4 vCPUs (Intel Xeon).", "Our DFT code, r²SCAN relaxation (60 atoms, 8 k-points, 8 steps): 38 s on 16 vCPUs (AMD EPYC).", "Our DFT code, B3LYP relaxation (60 atoms, 4 k-points, 11 steps): 74 min on 32 vCPUs (AMD EPYC).", "Our DFT code, r²SCAN single point with band energies, 3 runs (60 atoms, 8 k-points): from 35 s (bands at 11 k-points) to 92 s (bands at 27 k-points) on 16 vCPUs, summing to 3.3 min.", "Our DFT code, B3LYP single point with band energies (60 atoms, 4 k-points, bands at 2 k-points): 6.8 min on 32 vCPUs (AMD EPYC).", "Together these used 45 vCPU-hours."]}}